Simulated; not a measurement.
{"formula": "V2Al5Ge5", "space_group": "Cmcm", "property": "relaxed structure and formation energy", "method": {"name": "r²SCAN", "program": "dft", "known_error": "On alloys and other crystals with few anions or none in our tests, it missed measured formation enthalpies by 0.05 eV per atom and volumes by 1.5% on average. Its competing phases and elements may have used one too. Put on one zero, their energies agreed within 0.13 meV per atom in nine of ten, but about one magnetic run in fifty ended in another state."}, "notes": ["A learned potential took the relaxation's first steps, and DFT finished it. No distortion of lower symmetry was looked for, except any that an order of spins or orbitals brings, so the crystal may be unstable against one.", "The hull is built from a list of measured and predicted phases of these elements, in the same method. Most of those were relaxed by a learned potential and then loosely by DFT, which in a few left the potential's cell as it was.", "In our tests the cohesive energies of 22 transition metals missed by 0.4 eV per atom on average, and a compound carries its elements' errors in proportion.", "The states at the Fermi level are averaged over about 0.1 eV.", "A label such as Al1 counts that element's sites, in the structure's order.", "The formation energy is relative to bcc V, fcc Al and diamond Ge."], "values": {"formation_energy_eV_per_atom": -0.146, "energy_above_hull_meV_per_atom": 60, "cohesive_energy_eV_per_atom": 4.04, "band_gap_eV": 0.0, "states_at_fermi_level_per_eV_per_atom": 0.29, "unenhanced_sommerfeld_coefficient_mJ_per_K2_per_mol_of_atoms": 0.69, "density_g_per_cm3": 5.07, "volume_Å3_per_atom": 16.36, "magnetic_order": "none", "dimensions_of_bonding": 3, "is_polar": false, "nearest_neighbours_Å": {"Al–Ge": 2.56, "V–Ge": 2.57}, "neighbours": {"V": "5 Ge (1 at 2.57 and 4 at 2.64 Å), 2 V at 2.64 and 2.73 Å and 5 Al (1 at 2.66, 2 at 2.73 and 2 at 2.78 Å)", "Al1 and Al3": "6 Ge at 2.57 to 2.77 Å and 2 V at 2.66 to 2.78 Å", "Al2": "5 Ge (1 at 2.56, 1 at 2.68 and 3 at 2.69 Å), 2 V at 2.73 Å and 2 Al at 2.78 and 3.11 Å", "Ge1": "2 V at 2.57 Å and 6 Al (2 at 2.68, 2 at 2.69 and 2 at 2.72 Å)", "Ge2": "6 Al at 2.56 to 2.77 Å and 2 V at 2.64 Å", "Ge3": "5 Al at 2.64 to 2.74 Å, 2 V at 2.64 Å and 1 Ge at 2.65 Å"}, "lowest_mixture_of_other_formulas": [{"formula": "VAl3", "space_group": "I4/mmm", "share_of_atoms": 0.556, "formation_energy_eV_per_atom": -0.336, "structure_is_from": "the Materials Project"}, {"formula": "Ge", "share_of_atoms": 0.4}, {"formula": "V5Ge3", "space_group": "I4/mcm", "share_of_atoms": 0.044, "formation_energy_eV_per_atom": -0.422, "structure_is_from": "the Materials Project"}], "energy_above_that_mixture_meV_per_atom": 60}, "measured": ["Measured at an unlisted temperature: a = 5.407 Å, b = 12.978 Å and c = 11.362 Å (Wu et al., Chemical Communications, 2004; COD 7102714). The relaxed volume is 1.5% smaller. In the measured cell, the relaxed fractional coordinates put every atom within 0.04 Å of its measured place.", "Measured: volume 16.61 Å³/atom (293 K, diffraction)."], "structure": {"cell": {"a": 5.374, "b": 12.844, "c": 11.378}, "sites": [["V", "8g", 0.2457, 0.1087, 0.25], ["Al", "4c", 0, 0.2884, 0.25], ["Al", "8f", 0, 0.0431, 0.6279], ["Al", "8f", 0, 0.3343, 0.5475], ["Ge", "4c", 0, 0.7782, 0.25], ["Ge", "8f", 0, 0.1566, 0.0569], ["Ge", "8f", 0, 0.4661, 0.1335]], "relaxed_in": "r²SCAN", "before_relaxation": {"source": "a measured one from the Crystallography Open Database", "space_group": "Cmcm", "cell": {"a": 5.407, "b": 12.978, "c": 11.362}, "sites": [["V", "8g", 0.2474, 0.1097, 0.25], ["Al", "4c", 0, 0.2905, 0.25], ["Al", "8f", 0, 0.0425, 0.6273], ["Al", "8f", 0, 0.3331, 0.5451], ["Ge", "4c", 0, 0.7792, 0.25], ["Ge", "8f", 0, 0.157, 0.0566], ["Ge", "8f", 0, 0.4678, 0.1321]]}}, "notes_on_the_results": {"notes": ["No other structure of this formula was found to lie lower.", "No lower state came from starting with parallel or opposed spins."]}, "run_times": {"relaxation_and_ground_state": ["r²SCAN single point, 3 runs (24 atoms): from 20 s (80 k-points, light settings) to 29 s (24 k-points, spin-polarised) on 4 vCPUs (AMD EPYC), summing to 73 s.", "r²SCAN single point, 9 runs: from 10 s (24 atoms, 80 k-points, spin-polarised, light settings) to 62 s (48 atoms, 48 k-points, spin-polarised, light settings) on 16 vCPUs, summing to 4.0 min.", "r²SCAN relaxation (24 atoms, 120 k-points, 6 steps): 13 s on 16 vCPUs (AMD EPYC).", "r²SCAN single point with band energies (24 atoms, 108 k-points, bands at 134 k-points): 60 s on 16 vCPUs (Intel Xeon).", "Together these used 88 vCPU-minutes."]}}